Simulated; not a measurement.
{"formula": "La2Pd4CuP3", "space_group": "P-4m2", "property": "Bader charges", "method": {"name": "r²SCAN, with Bader's analysis of the density", "program": "our DFT code", "known_error": "In our tests on over 100 crystals, our DFT code's and VASP's mean charges of an element differed by 0.01 e in the median, and by about 0.3 e at most, in perchlorates, where our DFT code's match a calculation with all the electrons."}, "notes": ["Sites are numbered by element in the order of the structure's list, and are given only where an element's atoms differ by 0.05 e or more.", "A Bader charge is not an oxidation state: in a salt it's usually smaller, and in an alloy it also counts how the atoms share the space.", "Our own script averages the atoms' charges, and gives any maximum of the density on a bond between two like atoms of a non-metal or metalloid to those atoms.", "Electrons between the atoms, as in an electride, count as an atom's unless the density has a maximum there."], "values": {"mean_charges_e": {"La": 1.64, "Pd": -0.39, "Cu": 0.05, "P": -0.59}, "charges_of_unlike_sites_e": {"Pd1": -0.28, "Pd2": -0.28, "Pd3": -0.51, "P1": -0.55, "P2": -0.61}, "mean_basin_volumes_Å3": {"La": 20.5, "Pd": 17.8, "Cu": 13.2, "P": 17.8}}, "structure": {"cell": {"a": 4.276, "c": 9.773}, "sites": [["La", "2g", 0, 0.5, 0.2489], ["Pd", "1a", 0, 0, 0], ["Pd", "1b", 0.5, 0.5, 0], ["Pd", "2g", 0, 0.5, 0.6205], ["Cu", "1c", 0.5, 0.5, 0.5], ["P", "1d", 0, 0, 0.5], ["P", "2g", 0, 0.5, 0.8651]], "relaxed_in": "r²SCAN", "starting_structure": "a calculated one from the Alexandria database"}, "ground_state": {"method": "r²SCAN", "program": "our DFT code", "energy_above_hull_meV_per_atom": 86, "magnetic_order": "none"}, "run_times": {"this_property": ["Our DFT code, r²SCAN single point with Bader charges (10 atoms, 486 k-points): 44 s on 4 vCPUs (AMD EPYC)."]}}